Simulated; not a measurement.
{"formula": "Mg4CdS5", "space_group": "I-4m2", "property": "orbital make-up of the electronic states", "method": {"name": "r²SCAN, with Löwdin's projections of the states", "program": "our DFT code", "known_error": "In our tests on 61 crystals, our DFT code and VASP agreed within 0.05 eV on a centre and 1 point on a share nine times in ten, but another choice of orbitals often changes a share by 10 to 60% of itself, and typically moves a centre by 0.1 eV, or by 0.3 for an early metal's d and 0.7 for a metal's p."}, "notes": ["Our DFT code projects the states on free atoms' orbitals, made orthogonal by Löwdin's method, and our own script averages over energy, so counts and shares are approximate.", "A shell's centre is the mean energy of the middle 80% of its filled states, over all its element's atoms, and its marks are the means around their 10% and 90% points. Its count includes its share of the bonds, so a formally empty shell has one too.", "In our tests against measurement (in arXiv:1505.05245 and arXiv:2007.11150), r²SCAN put the d states of Zn and Cd 1.6 to 3.2 eV too high.", "Energies are from the valence-band top, and states are counted down to −17 eV. A shell may have gaps between its marks, so its centre is a mean and needn't be a level. Weight in a distant band can pull a mark far out, and the centre too.", "The shares of the highest filled and the lowest empty state are means over any states that are degenerate with them. Those within 0.3 eV can differ, since a flatter band nearby can outweigh that state.", "The remaining notes are on the crystal's structure and ground state.", "The gap in r²SCAN is typically 20 to 30% too narrow, by our tests."], "caution": "Some of these results are doubtful; see the notes after them.", "values": {"filled_shells": {"Cd 4d": {"electrons_per_atom": 10.0, "centre_eV": -7.06, "lower_mark_eV": -7.3, "upper_mark_eV": -6.7}, "S 3p": {"electrons_per_atom": 5.4, "centre_eV": -1.55, "lower_mark_eV": -3.0, "upper_mark_eV": -0.5}}, "shares_within_0.3_eV_of_the_valence_band_top_percent": {"S 3p": 93, "Cd 4d": 4, "the rest": 3}, "shares_within_0.3_eV_of_the_conduction_band_bottom_percent": {"S 3p": 10, "the rest": 90}, "shares_of_the_highest_filled_state_percent": {"S 3p": 94, "Cd 4d": 4, "the rest": 2}, "shares_of_the_lowest_empty_state_percent": {"S 3p": 5, "the rest": 95}}, "structure": {"cell": {"a": 4.037, "c": 28.479}, "sites": [["Mg", "4e", 0, 0, 0.2009], ["Mg", "4e", 0, 0, 0.3974], ["Cd", "2a", 0, 0, 0], ["S", "2c", 0, 0.5, 0.25], ["S", "4f", 0, 0.5, 0.054], ["S", "4f", 0, 0.5, 0.6517]], "relaxed_in": "r²SCAN", "starting_structure": "a calculated one, made by putting other elements into a structure from the Materials Project or the Crystallography Open Database and relaxing it with the learned potential PET-OMat"}, "ground_state": {"method": "r²SCAN", "program": "our DFT code", "energy_above_hull_meV_per_atom": 27, "magnetic_order": "none"}, "notes_on_the_results": {"notes": ["The rest of the states lies in shells that aren't named, such as most elements' outer s, or in no orbital, as between the atoms. At the conduction-band bottom it is so large that the named shells are a poor description. Most metals' empty p shells aren't projected on, so their neighbours' counts and shares take in part of that weight.", "The remaining notes are on the crystal's structure and ground state.", "Another structure of this formula, one from Alexandria in space group P3m1, lies 5 meV per atom below the crystal."]}, "run_times": {"this_property": ["Our DFT code, r²SCAN single point with density of states (10 atoms, 7×7×7 k-mesh, 14×14×14 k-mesh for the density of states): 17 s on 16 vCPUs (AMD EPYC)."]}}